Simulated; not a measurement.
{"formula": "BaCaMgAl", "space_group": "F-43m", "property": "optical response and colour of a metal", "method": {"name": "r²SCAN", "program": "dft", "known_error": "In our tests on 21 metals, its reflectance near 633 nm missed the measured one by 4 percentage points in the median, but by 19 to 28 in copper, TiN and AuAl₂, and in an earlier test by 38 in VN."}, "notes": ["The spectrum is that of independent particles, without local fields or spin–orbit coupling. The free electrons' damping isn't calculated, but taken as 0.1 eV. The transitions between bands are smeared by 0.1 eV, and their lifetimes, which would smooth peaks and dips, are left out.", "A reflectance is a flat surface's at normal incidence, and the colour is that of its mirror reflection in daylight. They and ε are means over polarisations. The film is free-standing and has that mean ε, and the sunlight is AM1.5G. The sphere is far smaller than the wavelength, and a value for a range is a mean over photon energy.", "The lowest plasmon is taken as the first energy at which ε₁ rises through zero with an ε₂ under 2, or under 5 if that zero is sharp. The strongest peak of energy loss can lie far higher. Over 8 eV ε₁ often grazes zero, so the plasmon can be many eV wide, and another zero could have counted. Its energy hasn't been tested against measurement."], "structure": {"cell": {"a": 8.085}, "sites": [["Ba", "4a", 0, 0, 0], ["Ca", "4b", 0.5, 0.5, 0.5], ["Mg", "4c", 0.25, 0.25, 0.25], ["Al", "4d", 0.75, 0.75, 0.75]], "relaxed_in": "r²SCAN", "starting_structure": "a calculated one from the Alexandria database"}, "values": {"unscreened_plasma_energy_of_free_electrons_eV": 3.7, "lowest_plasmon_eV": 9.94, "interband_onset_eV": null, "reflectance_percent": {"450 nm": 60, "550 nm": 63, "633 nm": 57, "650 nm": 57}, "permittivity_at_633_nm": {"ε1": -3.6, "ε2": 20}, "interband_ε2": {"0.5 eV": 46, "0.75 eV": 28, "1 eV": 23, "1.25 eV": 18, "1.5 eV": 20, "2 eV": 19, "3 eV": 5.4, "5 eV": 2.9}, "plasmonic_quality_−ε1/ε2_at_633_nm": 0.18, "colour_CIELAB": {"L*": 83, "a*": -5, "b*": 1, "C*": 5}, "sunlight_absorbed_by_an_opaque_piece_percent": 41, "daylight_through_a_10_nm_film_percent": 26, "absorption_of_a_small_sphere_in_water_um2_per_um3": {"400 to 700 nm": 27, "700 to 1350 nm": 7.0}, "mean_interband_ε2_from_800_to_2500_nm": 25}, "ground_state": {"method": "r²SCAN", "program": "dft", "energy_above_hull_meV_per_atom": 102, "magnetic_order": "none"}, "notes_on_the_results": {"notes": ["The mean ε₁ first rises through zero at 1.32 eV, but with an ε₂ of 19 that is too damped to count as a plasmon. The lowest zero that is sharp, or has little loss, is the plasmon at 9.94 eV.", "Up to 8 eV, the mean ε₂ of the transitions between bands has local peaks of 48 at 0.5 eV and 8.3 at 3.6 eV. It is already over 1 at 0.3 eV, the lowest energy that is looked at, so no onset is given. A clear window, in which it stays under 1 just above the plasmon, is looked for only where the plasmon lies under 5 eV.", "Between 0.5 and 5 eV, a small sphere of it in water absorbs with its most prominent peak at 3.26 eV, where its cross-section for each volume is 68 μm² per μm³ and ε is −2.4 + 4.9i. By 5 eV that cross-section has risen further, to 161. The sphere's plasmon needs ε₁ near −3.5 and a small ε₂."]}, "run_times": {"this_property": ["r²SCAN single point with independent-particle optics (4 atoms, 432 k-points, 63 bands, k·p interpolation between the k-points): 22 s on 4 vCPUs (AMD EPYC)."]}}